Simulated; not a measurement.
{"formula": "VSiO(PO4)2", "space_group": "P4/ncc", "property": "altermagnetism and spin splitting", "method": {"name": "r²SCAN+U (U = 1 eV on V)", "program": "dft", "known_error": "Its classing of a given order agreed with a second analysis for all 137 antiferromagnets in our tests, so it is as sure as the calculated order and structure."}, "notes": ["These values belong to the calculated collinear order, which may well not be the real one, and another order would have others.", "The remaining notes are on the crystal's structure and ground state.", "r²SCAN+U can choose the wrong magnetic order, or give one to a crystal that really has none.", "A U can give moments to a compound with one d electron that really has none, as it does the metal SrVO₃, and VO₂, whose ions really pair."], "caution": "Some of these results are doubtful; see the notes after them.", "values": {"is_altermagnet": false, "largest_spin_moment_within_a_sphere_μB": 0.73, "best_other_order_less_best_altermagnet_meV_per_magnetic_atom": -0.2}, "structure": {"origin_choice": 2, "cell": {"a": 8.739, "c": 8.151}, "sites": [["V", "4c", 0.25, 0.25, 0.1445], ["Si", "4b", 0.75, 0.25, 0], ["P", "8f", 0.0706, 0.9294, 0.25], ["O", "4c", 0.25, 0.25, 0.4489], ["O", "16g", 0.0886, 0.0963, 0.6902], ["O", "16g", 0.1094, 0.6905, 0.6115]], "relaxed_in": "r²SCAN+U (U = 1 eV on V)", "starting_structure": "a measured one from the Crystallography Open Database"}, "ground_state": {"method": "r²SCAN+U", "program": "dft", "energy_above_hull_meV_per_atom": 6, "magnetic_order": "antiferromagnetic", "kind_of_order_is_decided_in_this_method": false}, "notes_on_the_results": {"notes": ["In the calculated order, spins are parallel out to 4.08 Å, and opposed in all of the V–V pairs at 6.41 Å and in all at 6.61 Å. The real crystal's pattern can be another.", "It isn't an altermagnet, since an inversion takes one spin's atoms to the other's, which makes the two spins' bands the same at every k-point. Of the orders that were searched, the best altermagnet lies within 0.5 meV per V of it, which is too close to rank. That compares the best order of each sort on the structure and k-points of the search's rougher runs, and so leaves out what each gains by relaxing.", "The remaining notes are on the crystal's structure and ground state.", "The magnetic order is undecided, since the lowest states are too close to rank with confidence.", "The gap depends on the order: in r²SCAN+U and on the same k-points, another state, with a net moment of 1.0 μB per formula unit, has a gap that is 0.11 eV narrower."]}}